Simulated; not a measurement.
{"formula": "RhAs3", "space_group": "Im-3", "property": "relaxed structure and ground state", "method": {"name": "optB88-vdW", "program": "VASP 6.6.1", "in_general": "The crystal is relaxed with density functional theory in VASP, a plane-wave PAW code, using optB88-vdW, a nonlocal van der Waals functional, with spin. DFT starts from a learned potential's guess (PET-MAD or PET-OMat) where that lies near the starting structure, and from the starting structure too where the guess goes far. A few collinear magnetic orders are tried wherever a moment survives, and the relaxation keeps the starting symmetry unless such an order lowers it. All this is at 0 K, for perfectly ordered crystals, without zero-point energy, spin–orbit coupling or a Hubbard U. VASP gives the energies, forces and stresses, and our own optimiser moves the atoms and the cell, with the stress corrected for the finite cutoff."}, "structure": {"cell": {"a": 8.58}, "sites": [["Rh", "8c", 0.25, 0.25, 0.25], ["As", "24g", 0, 0.1462, 0.3479]], "relaxed_in": "optB88-vdW", "starting_structure": "a measured one from the Crystallography Open Database", "before_relaxation": {"space_group": "Im-3", "cell": {"a": 8.451}, "sites": [["Rh", "8c", 0.25, 0.25, 0.25], ["As", "24g", 0, 0.1459, 0.3483]]}}, "values": {"volume_Å3_per_atom": 19.74, "density_g_per_cm3": 6.89, "formation_energy_eV_per_atom": -0.398, "band_gap_eV": 0.0, "magnetic_order": "none"}, "measured": ["Measured at an unlisted temperature: a = 8.451 Å (Acta Chemica Scandinavica A 28, 99, 1974; COD 9015095). The relaxed volume is 4.7% larger. In the measured cell, the relaxed fractional coordinates put every atom within 0.01 Å of its measured place."], "notes_on_the_results": {"notes": ["Relaxed RhAs₃: space group Im-3, 16 atoms in the primitive cell, 19.74 Å³ per atom, 6.89 g/cm³", "Neighbours: Rh has 6 As at 2.47 Å [RhAs₆ octahedron, angles 84 to 96°]. As has 2 Rh at 2.47 Å and 2 As at 2.51 and 2.61 Å.", "Formation energy: −0.398 eV per atom, from fcc Rh (space group Fm-3m) and grey As (space group R-3m).", "Magnetism: no moments survive from a start with parallel spins.", "Band gap (optB88-vdW): none, or under 0.05 eV, as the valence and conduction bands touch or nearly do. The density of states at the Fermi level, averaged over about 0.1 eV, is under 0.02 per eV per atom."]}, "run_times": {"this_calculation": ["VASP, optB88-vdW single point, 2 runs (16 atoms): 57 s (3×3×3 k-mesh, spin-polarised, light settings) and 1.7 min (6×6×6 k-mesh) on 32 vCPUs (AMD EPYC).", "The learned potential PET-OMat, finite-difference Hessian to precondition DFT's relaxation (16 atoms): 12 s on 4 vCPUs (AMD EPYC).", "VASP, optB88-vdW relaxation (16 atoms, 4×4×4 k-mesh, 5 steps): 3.1 min on 32 vCPUs (AMD EPYC).", "VASP, optB88-vdW single point with band energies (16 atoms, 6×6×6 k-mesh, bands at 135 k-points): 6.0 min on 32 vCPUs (AMD EPYC).", "Together these used 6.3 vCPU-hours."]}}